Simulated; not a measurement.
{"series": "Responses to fields and strains: Fluorite oxides, in a cell of 32 formula units, as a (001) film at +2% strain", "what_changes": "the host", "about": "These values are gathered from the members' own records, and the series may have further members that aren't given here. A pair of members is compared in the methods that have both. The methods disagree on it if two put it in opposite orders, each by more than any stated margin, and it's otherwise too close to tell if one is within that margin. Signs are counted likewise. A percentage is null where the mean size is within the margin. Agreement between methods doesn't show that they're right.", "quantities": [{"quantity": "the polar phase's static permittivity normal to the film", "methods_and_checks": ["DFT, for one domain at 0 K, from structures that the learned potential PET-MAD proposed. Each functional has its own relaxations. Against measurements, the static permittivity of stress-free cells in r²SCAN+rVV10 had errors of −31 to +145% (8 values) in HfO2 and its alloys and −11 to +27% (6 values) in ZrO2 and its alloys."], "members": [{"member": "Hf0.5Zr0.5O2", "r²SCAN+rVV10": 25.7, "r²SCAN": 26.9, "PBEsol": 26.7, "LDA": 24.6}, {"member": "HfO2", "r²SCAN+rVV10": 23.1, "r²SCAN": 24.3, "PBEsol": 24.2, "LDA": 22.4}, {"member": "ZrO2", "r²SCAN+rVV10": 28.6, "r²SCAN": 29.8, "PBEsol": 29.5, "LDA": 27.0}], "agreement": {"margin": 0.3, "all methods": {"on_each_member's_sign": {"agree": 3, "disagree": 0}, "on_each_pair's_order": {"agree": 3, "disagree": 0}}, "r²SCAN against r²SCAN+rVV10": {"on_each_member's_sign": {"agree": 3, "disagree": 0}, "on_each_pair's_order": {"agree": 3, "disagree": 0}, "mean_difference": 1.2, "mean_absolute_difference_as_percent_of_the_mean_size": 4.7, "mean_absolute_difference_in_changes_between_members_as_percent_of_their_mean_size": 0.0}, "PBEsol against r²SCAN+rVV10": {"on_each_member's_sign": {"agree": 3, "disagree": 0}, "on_each_pair's_order": {"agree": 3, "disagree": 0}, "mean_difference": 1.0, "mean_absolute_difference_as_percent_of_the_mean_size": 3.9, "mean_absolute_difference_in_changes_between_members_as_percent_of_their_mean_size": 3.6}, "LDA against r²SCAN+rVV10": {"on_each_member's_sign": {"agree": 3, "disagree": 0}, "on_each_pair's_order": {"agree": 3, "disagree": 0}, "mean_difference": -1.13, "mean_absolute_difference_as_percent_of_the_mean_size": 4.4, "mean_absolute_difference_in_changes_between_members_as_percent_of_their_mean_size": 16.4}}}, {"quantity": "the polar phase's e33, in C/m²", "methods_and_checks": ["DFT, for one domain at 0 K, from structures that the learned potential PET-MAD proposed. Each functional has its own relaxations. Signs are for an axis along the polarisation, as counted from the fluorite structure. This quantity wasn't checked against measurements in HfO2 or ZrO2."], "members": [{"member": "Hf0.5Zr0.5O2", "r²SCAN+rVV10": -2.15, "r²SCAN": -2.11, "PBEsol": -2.08, "LDA": -2.17}, {"member": "HfO2", "r²SCAN+rVV10": -2.03, "r²SCAN": -2.03, "PBEsol": -1.98, "LDA": -2.03}, {"member": "ZrO2", "r²SCAN+rVV10": -2.28, "r²SCAN": -2.16, "PBEsol": -2.19, "LDA": -2.35}], "agreement": {"margin": 0.015, "all methods": {"on_each_member's_sign": {"agree": 3, "disagree": 0}, "on_each_pair's_order": {"agree": 3, "disagree": 0}}, "r²SCAN against r²SCAN+rVV10": {"on_each_member's_sign": {"agree": 3, "disagree": 0}, "on_each_pair's_order": {"agree": 3, "disagree": 0}, "mean_difference": 0.0533, "mean_absolute_difference_as_percent_of_the_mean_size": 2.5, "mean_absolute_difference_in_changes_between_members_as_percent_of_their_mean_size": 48.0}, "PBEsol against r²SCAN+rVV10": {"on_each_member's_sign": {"agree": 3, "disagree": 0}, "on_each_pair's_order": {"agree": 3, "disagree": 0}, "mean_difference": 0.07, "mean_absolute_difference_as_percent_of_the_mean_size": 3.3, "mean_absolute_difference_in_changes_between_members_as_percent_of_their_mean_size": 16.0}, "LDA against r²SCAN+rVV10": {"on_each_member's_sign": {"agree": 3, "disagree": 0}, "on_each_pair's_order": {"agree": 3, "disagree": 0}, "mean_difference": -0.03, "mean_absolute_difference_as_percent_of_the_mean_size": 1.4, "mean_absolute_difference_in_changes_between_members_as_percent_of_their_mean_size": 28.0}}}, {"quantity": "the polar phase's d33 with its plane clamped, in pm/V", "methods_and_checks": ["DFT, for one domain at 0 K, from structures that the learned potential PET-MAD proposed. Each functional has its own relaxations. Signs are for an axis along the polarisation, as counted from the fluorite structure. This quantity wasn't checked against measurements in HfO2 or ZrO2."], "members": [{"member": "Hf0.5Zr0.5O2", "r²SCAN+rVV10": -6.04, "r²SCAN": -5.87, "PBEsol": -6.06, "LDA": -6.19}, {"member": "HfO2", "r²SCAN+rVV10": -5.47, "r²SCAN": -5.44, "PBEsol": -5.57, "LDA": -5.54}, {"member": "ZrO2", "r²SCAN+rVV10": -6.64, "r²SCAN": -6.19, "PBEsol": -6.59, "LDA": -6.95}], "agreement": {"margin": 0.05, "all methods": {"on_each_member's_sign": {"agree": 3, "disagree": 0}, "on_each_pair's_order": {"agree": 3, "disagree": 0}}, "r²SCAN against r²SCAN+rVV10": {"on_each_member's_sign": {"agree": 3, "disagree": 0}, "on_each_pair's_order": {"agree": 3, "disagree": 0}, "mean_difference": 0.217, "mean_absolute_difference_as_percent_of_the_mean_size": 3.6, "mean_absolute_difference_in_changes_between_members_as_percent_of_their_mean_size": 35.9}, "PBEsol against r²SCAN+rVV10": {"on_each_member's_sign": {"agree": 3, "disagree": 0}, "on_each_pair's_order": {"agree": 3, "disagree": 0}, "mean_difference": -0.0233, "mean_absolute_difference_as_percent_of_the_mean_size": 0.9, "mean_absolute_difference_in_changes_between_members_as_percent_of_their_mean_size": 12.8}, "LDA against r²SCAN+rVV10": {"on_each_member's_sign": {"agree": 3, "disagree": 0}, "on_each_pair's_order": {"agree": 3, "disagree": 0}, "mean_difference": -0.177, "mean_absolute_difference_as_percent_of_the_mean_size": 2.9, "mean_absolute_difference_in_changes_between_members_as_percent_of_their_mean_size": 20.5}}}, {"quantity": "the monoclinic phase's static permittivity normal to the film, with its long axis (when stress-free) in the film's plane and its twofold axis in the film's plane", "methods_and_checks": ["DFT, for one domain at 0 K, from structures that the learned potential PET-MAD proposed. Each functional has its own relaxations. Against measurements, the static permittivity of stress-free cells in r²SCAN+rVV10 had errors of −31 to +145% (8 values) in HfO2 and its alloys and −11 to +27% (6 values) in ZrO2 and its alloys."], "members": [{"member": "Hf0.5Zr0.5O2", "r²SCAN+rVV10": 20.9, "r²SCAN": 21.4, "PBEsol": 22.1, "LDA": 21.0}, {"member": "HfO2", "r²SCAN+rVV10": 19.7, "r²SCAN": 20.2, "PBEsol": 20.9, "LDA": 20.0}, {"member": "ZrO2", "r²SCAN+rVV10": 22.2, "r²SCAN": 22.6, "PBEsol": 23.3, "LDA": 22.0}], "agreement": {"margin": 0.2, "all methods": {"on_each_member's_sign": {"agree": 3, "disagree": 0}, "on_each_pair's_order": {"agree": 3, "disagree": 0}}, "r²SCAN against r²SCAN+rVV10": {"on_each_member's_sign": {"agree": 3, "disagree": 0}, "on_each_pair's_order": {"agree": 3, "disagree": 0}, "mean_difference": 0.467, "mean_absolute_difference_as_percent_of_the_mean_size": 2.2, "mean_absolute_difference_in_changes_between_members_as_percent_of_their_mean_size": 4.0}, "PBEsol against r²SCAN+rVV10": {"on_each_member's_sign": {"agree": 3, "disagree": 0}, "on_each_pair's_order": {"agree": 3, "disagree": 0}, "mean_difference": 1.17, "mean_absolute_difference_as_percent_of_the_mean_size": 5.6, "mean_absolute_difference_in_changes_between_members_as_percent_of_their_mean_size": 4.0}, "LDA against r²SCAN+rVV10": {"on_each_member's_sign": {"agree": 3, "disagree": 0}, "on_each_pair's_order": {"agree": 3, "disagree": 0}, "mean_difference": 0.0667, "mean_absolute_difference_as_percent_of_the_mean_size": 1.0, "mean_absolute_difference_in_changes_between_members_as_percent_of_their_mean_size": 20.0}}}]}